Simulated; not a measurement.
{"formula": "ZrPd14Ag", "space_group": "P4/mmm", "property": "relaxed structure and formation energy", "method": {"name": "r²SCAN", "program": "dft", "known_error": "On alloys and other crystals with few anions or none in our tests, it missed measured formation enthalpies by 0.05 eV per atom and volumes by 1.5% on average. Its competing phases and elements may have used any of our builds. Put on one zero, their energies agreed within 0.13 meV per atom in nine of ten, but about one magnetic run in fifty ended in another state."}, "notes": ["A learned potential took the relaxation's first steps, and DFT finished it. No distortion of lower symmetry was looked for, except any that an order of spins or orbitals brings, so the crystal may be unstable against one.", "The hull is built from a list of measured and predicted phases of these elements, in the same method. Most of those were relaxed by a learned potential and then loosely by DFT, which in a few left the potential's cell as it was.", "In our tests the cohesive energies of 22 transition metals missed by 0.4 eV per atom on average, and a compound carries its elements' errors in proportion.", "The states at the Fermi level are averaged over about 0.1 eV.", "A label such as Pd1 counts that element's sites, in the structure's order.", "The formation energy is relative to ω-Zr (lower in r²SCAN than its usual form), fcc Pd (ferromagnetic in r²SCAN, unlike the real metal; the moments lower that metal by about 10 meV per Pd atom) and fcc Ag.", "Our list of phases has no other structure of this formula, so none was compared."], "values": {"formation_energy_eV_per_atom": -0.236, "energy_above_hull_meV_per_atom": 20, "cohesive_energy_eV_per_atom": 4.36, "band_gap_eV": 0.0, "states_at_fermi_level_per_eV_per_atom": 1.02, "unenhanced_sommerfeld_coefficient_mJ_per_K2_per_mol_of_atoms": 2.4, "density_g_per_cm3": 11.43, "volume_Å3_per_atom": 15.34, "magnetic_order": "none", "dimensions_of_bonding": 3, "is_polar": false, "nearest_neighbours_Å": {"Pd–Pd": 2.77, "Zr–Pd": 2.78, "Pd–Ag": 2.79}, "neighbours": {"Zr": "12 Pd (8 at 2.78 and 4 at 2.79 Å) [cuboctahedron]", "Pd1, Pd2 and Pd3": "12 Pd at 2.77 to 2.79 Å [cuboctahedron]", "Pd4": "8 Pd at 2.79 Å, 2 Zr at 2.79 Å and 2 Ag at 2.79 Å [cuboctahedron]", "Pd5": "10 Pd at 2.77 to 2.82 Å, 1 Zr at 2.78 Å and 1 Ag at 2.80 Å [cuboctahedron]", "Ag": "12 Pd (4 at 2.79 and 8 at 2.80 Å) [cuboctahedron]"}, "shortest_distances_of_other_pairs_Å": {"Zr–Ag": 3.95}, "lowest_mixture_of_other_formulas": [{"formula": "ZrPd8", "space_group": "I4/mmm", "share_of_atoms": 0.562, "formation_energy_eV_per_atom": -0.439, "structure_is_by_analogy": true}, {"formula": "Pd", "share_of_atoms": 0.312}, {"formula": "PdAg", "space_group": "R-3m", "share_of_atoms": 0.125, "formation_energy_eV_per_atom": -0.076, "structure_is_from": "the Materials Project"}], "energy_above_that_mixture_meV_per_atom": 20}, "structure": {"cell": {"a": 5.59, "c": 7.855}, "sites": [["Zr", "1a", 0, 0, 0], ["Pd", "1b", 0, 0, 0.5], ["Pd", "1d", 0.5, 0.5, 0.5], ["Pd", "2e", 0, 0.5, 0.5], ["Pd", "2f", 0, 0.5, 0], ["Pd", "8r", 0.248, 0.248, 0.2506], ["Ag", "1c", 0.5, 0.5, 0]], "relaxed_in": "r²SCAN", "before_relaxation": {"source": "a calculated one from the Alexandria database", "space_group": "P4/mmm", "cell": {"a": 5.659, "c": 7.915}, "sites": [["Zr", "1a", 0, 0, 0], ["Pd", "1b", 0, 0, 0.5], ["Pd", "1d", 0.5, 0.5, 0.5], ["Pd", "2e", 0, 0.5, 0.5], ["Pd", "2f", 0, 0.5, 0], ["Pd", "8r", 0.248, 0.248, 0.251], ["Ag", "1c", 0.5, 0.5, 0]]}}, "notes_on_the_results": {"notes": ["No lower state came from starting with parallel or opposed spins. The first, coarse run had moments, which died in the relaxation."]}, "run_times": {"relaxation_and_ground_state": ["The learned potential PET-MAD, first guess at the structure, which DFT may not use (16 atoms): 10 s on 4 vCPUs (AMD EPYC).", "r²SCAN single point, 16 runs (16 atoms): from 16 s (150 k-points, light settings) to 67 s (150 k-points, spin-polarised, light settings) on 4 vCPUs (Intel Xeon), summing to 9.2 min.", "r²SCAN single point, 5 runs: from 9 s (16 atoms, 864 k-points) to 38 s (32 atoms, 100 k-points, spin-polarised, light settings) on 16 vCPUs, summing to 2.1 min.", "r²SCAN relaxation, 2 runs (16 atoms, 150 k-points, spin-polarised, 5 steps): 10 to 19 s each on 16 vCPUs.", "r²SCAN single point with band energies (16 atoms, 245 k-points, bands at 100 k-points): 9 s on 16 vCPUs (AMD EPYC).", "Together these used 80 vCPU-minutes."]}}